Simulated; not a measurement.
{"formula": "Fe2Si3", "space_group": "Pbcn", "property": "band gap", "method": {"name": "HSE06, without phonons or spin–orbit coupling, but for the values that name the coupling", "program": "dft", "known_error": "In our tests on eight compounds of Cr, Fe, Co or Ni without moments, HSE06's gap was always wider than the measured one, by 0.5 to 2.3 eV, about as much as it lay above plain r²SCAN's."}, "notes": ["If this gap lies between the filled and the empty d levels of Fe, HSE06 may overstate it, since in pyrite it sets such levels over 1 eV farther apart than GW does (Zhang and Jiang, 2021, Front. Chem. 9, 747972).", "The remaining notes are on the crystal's structure and ground state.", "r²SCAN puts the magnetic metals Cr, Fe and Co too low in energy beside many of their compounds, so one that has been made can seem unstable, most of all where that element is among its competing phases."], "values": {"band_gap_eV": 1.29, "gap_type": "direct", "valence_top_at": "Γ", "conduction_bottom_at": "Γ", "least_direct_gap_eV": 1.29, "band_gap_with_spin_orbit_eV": 1.29}, "structure": {"cell": {"a": 10.486, "b": 8.486, "c": 5.245}, "sites": [["Fe", "4c", 0, 0.0388, 0.25], ["Fe", "4c", 0, 0.5765, 0.25], ["Fe", "8d", 0.2458, 0.1883, 0.2332], ["Si", "8d", 0.0748, 0.2083, 0.9448], ["Si", "8d", 0.1295, 0.3929, 0.397], ["Si", "8d", 0.1783, 0.0631, 0.5803]], "relaxed_in": "r²SCAN", "starting_structure": "a guess, made by putting other elements into another crystal's structure, and relaxing or resizing it with learned potentials"}, "ground_state": {"method": "r²SCAN", "program": "dft", "energy_above_hull_meV_per_atom": 80, "band_gap_eV": 0.63, "magnetic_order": "none"}, "notes_on_the_results": {"notes": ["Spin–orbit coupling doesn't change the gap in r²SCAN on this structure, and so is taken not to change HSE06's."]}, "run_times": {"this_property": ["HSE06 single point with band energies (40 atoms, 32 k-points, bands at 2 k-points): 49 s on 32 vCPUs (Intel Xeon).", "r²SCAN+SOC single point with band energies (40 atoms, 36 k-points, with a search for the band edges over many further k-points): 51 s on 16 vCPUs (AMD EPYC).", "Together these used 40 vCPU-minutes.", "Of these, the runs added for a study of the band edges with spin–orbit coupling (methods run: r²SCAN+SOC) used 14 vCPU-minutes.", "A calculation may also rest on runs that weren't added for it."]}}